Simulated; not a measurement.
{"material": "amorphous Dy₀.₈Al₀.₂O₁.₅ on GaN", "family": "amorphous insulators on GaN and silicon carbide", "design": {"channel": "GaN", "host": "Dy", "guest": "Al", "share": 0.2, "nitrogen": 0}, "what": "band alignment of amorphous Dy₀.₈Al₀.₂O₁.₅ on GaN(0001)", "method": "The line-up is the mean of 10 stacks in r²SCAN, and the insulator's edges are the median of 6 vibrating cells in dielectric-dependent PBE0. All were quenched with the learned potential PET-MAD. The channel's edges are HSE06's, with spin–orbit coupling. The code is our DFT code, but for the channel's lattice and spin–orbit shift and the permittivity, which are VASP's. The interfaces are abrupt, with no interlayer. A stack has a gap if r²SCAN gives it over 0.3 eV at its one k-point. The others are averaged in, and the barriers are unsound if they are the majority. The optical permittivity is from r²SCAN in VASP.", "check_against_measurements": {"summary": "Barriers for holes were compared with 18 photoemission values from three groups, mostly of simple oxides on GaN. A change of insulator within one group's values was 0.63 eV off, against 1.03 eV for predicting no change, but among the metal oxides alone it was hardly better than predicting no change. Barriers for electrons failed the same check (1.6 eV off, no better than no change), and oxynitrides, the interface's own dipole and the other properties are unchecked.", "properties": {"barrier for holes": {"bar": "missed, with an error in a change of 0.63 eV, where 0.5 was allowed and predicting no change gives 1.03", "least_change_taken_as_resolved": "0.65 eV"}}, "failed": {"barrier for electrons": "an error in a change of 1.63 eV, against a bar of 0.50 and 1.60 for predicting no change"}}, "known_limit": "Against 12 measured cases on GaN and SiC, ten of this method's conduction edges were within about 0.8 eV, as often high as low. MgO's was about 3 eV too low, and that of an oxide of Al and Ti 1.5 eV too high. So a change in the barrier for electrons between insulators was no better than predicting none. Where our DFT code holds a lanthanide's 4f shell in the core, it uses pslibrary's PAW files with an added f projector. That projector was set by agreement with VASP, so a repeat in VASP isn't wholly independent.", "caveats": ["The learned potential treated Dy as Y. DFT has Dy with its 4f shell in the core, so the edges leave out any 4f levels.", "By our own rule, a cell is partly crystallised if its cations' strongest Bragg peak is over half a perfect crystal's. Glassy ones have 0.15 to 0.4 of it, and some lie between.", "The hybrid's gaps of these glasses can miss those of real films by about 2 eV either way. Silica's is 9.9 eV against a measured 8.9 (Afanas'ev and Stesmans, 2000), and MgO's barriers on GaN are 2.3 eV for holes and 0.1 for electrons, against a measured 1.2 and 2.8 (Supardan and colleagues, 2019)."], "percent_of_stacks_with_a_gap": 100.0, "channel_gap_ev": 3.154, "values": {"electron_barrier_ev": 1.251, "hole_barrier_ev": 1.329, "insulator_gap_ev": 5.734, "density_g_cm3": 7.389, "optical_permittivity": 3.602}, "standard_errors_of_sampling": {"electron_barrier_ev": 0.124, "hole_barrier_ev": 0.094, "insulator_gap_ev": 0.103, "density_g_cm3": 0.041, "optical_permittivity": 0.019}, "partly_crystallised_but_counted_with_the_rest": {"stacks": "0 of 10", "cells_of_the_glass": "0 of 6"}, "definitions": "The barrier for holes is the channel's valence edge less the insulator's, and that for electrons is the insulator's conduction edge less the channel's. By our own rule, the glass's valence edge passes over one filled level for every 20 anions, which in oxides usually puts it 0.2 to 0.7 eV under the highest, and with nitrogen can put it further. Its conduction edge passes over up to as many empty levels that are spread over fewer than ten atoms.", "run_times": ["r²SCAN and HSE06 on the channel's crystal in our DFT code (4 atoms): 11 s on 16 vCPUs (Intel Xeon).", "melt, quench and vibrations of the glass with PET-MAD, 6 runs (100 atoms): 2,158 to 2,478 s each on 4 vCPUs (AMD EPYC).", "r²SCAN relaxation of the glass in our DFT code, 6 runs (100 atoms): 211 to 619 s each on 16 vCPUs (AMD EPYC).", "levels of the glass in our DFT code, once with HSE06 and twice with dielectric-dependent PBE0, 6 runs (100 atoms): 226 to 355 s each on 16 vCPUs (AMD EPYC, Intel Xeon).", "melt and quench of the insulator on the channel with PET-MAD, 10 runs (287 atoms): 733 to 1,609 s each on 16 vCPUs (AMD EPYC, Intel Xeon).", "r²SCAN relaxation of the stack in our DFT code, 10 runs (377 atoms): 298 to 731 s each on 16 vCPUs (AMD EPYC, Intel Xeon)."]}